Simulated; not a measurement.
{"formula": "Y4CoIr", "space_group": "C2/c", "property": "relaxed structure and formation energy", "method": {"name": "r²SCAN", "program": "dft", "known_error": "On magnetic metals in our tests, it missed measured formation enthalpies by 0.08 eV per atom and volumes by 2% on average. Its competing phases and elements may have used any of our builds. Put on one zero, their energies agreed within 0.13 meV per atom in nine of ten, but about one magnetic run in fifty ended in another state."}, "notes": ["A learned potential took the relaxation's first steps, and DFT finished it. No distortion of lower symmetry was looked for, except any that an order of spins or orbitals brings, so the crystal may be unstable against one.", "The values with spin–orbit coupling rest on a further run, with no atom moved and the spins started along c. All the others leave it out.", "The hull is built from a list of measured and predicted phases of these elements, in the same method. Most of those were relaxed by a learned potential and then loosely by DFT, which in a few left the potential's cell as it was.", "In our tests the cohesive energies of 22 transition metals missed by 0.4 eV per atom on average, and a compound carries its elements' errors in proportion.", "The states at the Fermi level are averaged over about 0.1 eV.", "A label such as Y1 counts that element's sites, in the structure's order.", "The formation energy is relative to hcp Y (ferromagnetic in r²SCAN, unlike the real metal; the moments lower that metal by about 40 meV per Y atom), ferromagnetic fcc Co (lower in r²SCAN than its usual form) and fcc Ir.", "Our list of phases has no other structure of this formula, so none was compared.", "r²SCAN puts the magnetic metals Cr, Fe and Co too low in energy beside many of their compounds, so one that has been made can seem unstable, most of all where that element is among its competing phases. In our tests, the formation energies of CoSb, Co₂P, Zr₂Co, HfCo₂, FeGe, FeSi and Cr₃Si lay about 0.1 to 0.2 eV per atom above measured ones, but those of Pt's alloys with Cr or Fe (CrPt₃, FePt, FePt₃ and Fe₃Pt) lay about as far below.", "r²SCAN can give a metal moments that are too large, or that the real one lacks, and can choose the wrong order."], "values": {"formation_energy_eV_per_atom": -0.375, "energy_above_hull_meV_per_atom": 63, "cohesive_energy_eV_per_atom": 5.1, "band_gap_eV": 0.0, "states_at_fermi_level_per_eV_per_atom": 0.55, "unenhanced_sommerfeld_coefficient_mJ_per_K2_per_mol_of_atoms": 1.3, "density_g_per_cm3": 6.75, "volume_Å3_per_atom": 24.89, "magnetic_order": "ferrimagnetic", "kind_of_order_is_decided_in_this_method": true, "net_moment_μB_per_formula_unit": 0.12, "formation_energy_with_spin_orbit_eV_per_atom": -0.369, "band_gap_with_spin_orbit_eV": 0.0, "states_at_fermi_level_with_spin_orbit_per_eV_per_atom": 0.59, "dimensions_of_bonding": 3, "is_polar": false, "nearest_neighbours_Å": {"Y–Co": 2.81, "Y–Ir": 2.84}, "neighbours": {"Y1": "2 Co at 2.92 and 2.94 Å, 2 Ir at 2.92 and 3.00 Å and 8 Y at 3.31 to 3.76 Å", "Y2": "2 Co at 2.81 and 2.85 Å, 2 Ir at 2.84 and 3.07 Å and 9 Y at 3.31 to 3.72 Å", "Co": "8 Y at 2.81 to 2.94 Å and 2 Co at 3.16 Å", "Ir": "8 Y at 2.84 to 3.07 Å"}, "lowest_mixture_of_other_formulas": [{"formula": "Y5Ir2", "space_group": "C2/c", "share_of_atoms": 0.583, "formation_energy_eV_per_atom": -0.685, "structure_is_from": "the Materials Project"}, {"formula": "YCo", "space_group": "R-3m", "share_of_atoms": 0.333, "formation_energy_eV_per_atom": -0.116, "structure_is_from": "the Materials Project"}, {"formula": "Y", "share_of_atoms": 0.083}], "energy_above_that_mixture_meV_per_atom": 63}, "structure": {"cell": {"a": 8.941, "b": 12.867, "c": 6.316, "beta": 124.69}, "sites": [["Y", "8f", 0.1294, 0.1769, 0.0977], ["Y", "8f", 0.1987, 0.4395, 0.2623], ["Co", "4e", 0, 1.0009, 0.25], ["Ir", "4e", 0, 0.6368, 0.25]], "relaxed_in": "r²SCAN", "before_relaxation": {"source": "a calculated one from the Alexandria database", "space_group": "C2/c", "cell": {"a": 8.853, "b": 13.111, "c": 6.227, "beta": 124.83}, "sites": [["Y", "8f", 0.1308, 0.1805, 0.1015], ["Y", "8f", 0.2032, 0.44, 0.274], ["Co", "4e", 0, 0.9987, 0.25], ["Ir", "4e", 0, 0.6364, 0.25]]}}, "run_times": {"relaxation_and_ground_state": ["The learned potential PET-OMat, first guess at the structure, which DFT may not use (12 atoms): 12 s on 4 vCPUs (Intel Xeon).", "r²SCAN single point (12 atoms, 36 k-points, spin-polarised): 52 s on 4 vCPUs (Intel Xeon).", "r²SCAN single point, 18 runs: from 10 s (12 atoms, 175 k-points, light settings) to 1.9 min (48 atoms, 80 k-points, spin-polarised) on 16 vCPUs, summing to 14 min.", "r²SCAN relaxation, 3 runs (spin-polarised): from 32 s (12 atoms, 120 k-points, 6 steps) to 86 s (48 atoms, 30 k-points, 4 steps) on 16 vCPUs (AMD EPYC), summing to 2.5 min.", "r²SCAN single point with band energies (12 atoms, 320 k-points, bands at 233 k-points, spin-polarised): 85 s on 16 vCPUs (Intel Xeon).", "r²SCAN single point with density of states (12 atoms, 60 k-points, 480-point k-mesh for the density of states, spin-polarised): 17 s on 16 vCPUs (AMD EPYC).", "r²SCAN+SOC single point with density of states (12 atoms, 60 k-points, 480-point k-mesh for the density of states): 57 s on 16 vCPUs (AMD EPYC).", "Together these used 5.2 vCPU-hours."]}}